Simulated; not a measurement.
{"material": "amorphous Ba₀.₆Si₀.₄O₁.₂N₀.₁₃ on GaSb", "family": "amorphous insulators on silicon, germanium and other cubic channels", "design": {"channel": "GaSb", "host": "Ba", "guest": "Si", "share": 0.4, "nitrogen": 0.1}, "what": "one periodic stack of amorphous Ba₀.₆Si₀.₄O₁.₂N₀.₁₃ and GaSb(001), with two interfaces", "formula": "Ba39Ga48N10O88Sb40Si26", "method": "A stack is periodic, with two abrupt interfaces on GaSb(001), and has no native oxide, interlayer, hydrogen or fixed charge. Both of the channel's faces end in Ga. The insulator has just enough extra anions to take the electrons of the faces' cut bonds. The insulator was melted and quenched between the faces by the learned potential PET-MAD, with every mass set to 25 u, under restraints that keep the channel whole, its back bonds free of anions, the anions apart and the film unpolarised. Then r²SCAN relaxed it for up to about eight steps at one k-point, with the channel's inner planes held, and lined up the two sides by the potentials at their atoms. The insulator's edges are medians over 6 cells of the glass alone, which PET-MAD quenched and r²SCAN relaxed. They are from PBE0 with 1/ε∞ of exact exchange, in one snapshot of PET-MAD's zero-point and 300 K vibrations. The channel's edges are HSE06's at r²SCAN's lattice, with the valence edge raised as spin–orbit coupling raises r²SCAN's. The code is our DFT code, but for the channel's lattice and spin–orbit shift and the glass's ε∞, which are VASP's.", "check_against_measurements": {"summary": "This method failed its check, against internal photoemission from one group on 12 channels and photoemission from seven groups on silicon. Between channels, a change in the insulator's conduction edge over the channel's valence edge was 0.68 eV off (root mean square), where 0.5 was allowed and predicting no change gives 0.70. A change of insulator was 0.69 eV off for electrons, against 0.64, and 0.87 for holes, against 0.92. Without silica, both were about twice as far off as predicting no change. Against internal photoemission, the conduction edges of insulators other than silica lay 0.5 eV too low on silicon, on average, and 0.5 eV too high on germanium. Barriers for holes were 0.7 eV too high on average, and Al₂O₃'s and HfO₂'s on silicon 0.9 to 2.3 eV too high. Nine of the alloy channels weren't compared, SiGe among them. The channel's gap, which the barrier for electrons subtracts, is unchecked, as are the density, the permittivity and the bonds.", "properties": {}}, "caveats": ["The potential feels no long-range field, and it sets where the ions near the interface end up, and so the interface's dipole. Melting eight pairs again in r²SCAN moved their mean barriers by up to 0.7 eV, and the standard errors leave that out.", "A stack has a gap if r²SCAN gives it over 0.3 eV at its one k-point. The others are averaged in, and the mean is unsound if they are the majority.", "By our own rule, a cell is partly crystallised if its cations' strongest Bragg peak is over half a perfect crystal's. Glassy ones have 0.15 to 0.4 of it, and some lie between.", "The hybrid's gaps of these glasses can miss those of real films by about 2 eV either way. Silica's is 9.9 eV against a measured 8.9 (Afanas'ev and Stesmans, 2000)."], "this_stack": {"electron_barrier_ev": 1.555, "hole_barrier_ev": 3.116, "r2scan_gap_at_one_k_point_ev": 1.053}, "mean_of_all_stacks": {"electron_barrier_ev": 2.259, "hole_barrier_ev": 2.406, "percent_with_a_gap": 60.0}, "partly_crystallised": false, "strongest_bragg_peak_of_the_cations": 0.169, "mean_atom_of_the_channel_faces": {"bonds_to_insulator_anions": 1.938, "bonds_to_insulator_cations": 0.062, "bonds_along_the_face": 0.0, "share_with_under_four_bonds": 0.062}, "largest_force_left_ev_angstrom": 0.214, "quench_ps": 13.8, "structure_from_learned_potential": {"lattice_angstrom": [[12.272, 0.0, 0.0], [0.0, 12.272, 0.0], [0.0, 0.0, 38.881]], "sites_fractional": [["Ga", 0.0105, 0.9943, 0.3916], ["Ga", 0.2552, 0.2664, 0.3929], ["Ga", 0.0173, 0.5227, 0.3966], ["Ga", 0.2402, 0.6963, 0.401], ["Ga", 0.5347, 0.0574, 0.3986], ["Ga", 0.7404, 0.2325, 0.3882], ["Ga", 0.5098, 0.5189, 0.3913], ["Ga", 0.7115, 0.7287, 0.3917], ["Sb", 0.1166, 0.3778, 0.3553], ["Sb", 0.3748, 0.1278, 0.3578], ["Sb", 0.1388, 0.8601, 0.3588], ["Sb", 0.3674, 0.6184, 0.3522], ["Sb", 0.6262, 0.3784, 0.3538], ["Sb", 0.8805, 0.1172, 0.3528], ["Sb", 0.6151, 0.8875, 0.3563], ["Sb", 0.8731, 0.6286, 0.3569], ["Ga", 0.9991, 0.2485, 0.3149], ["Ga", 0.249, 0.9967, 0.3172], ["Ga", 0.0007, 0.7514, 0.317], ["Ga", 0.2449, 0.4956, 0.3143], ["Ga", 0.5003, 0.2526, 0.3161], ["Ga", 0.7472, 0.995, 0.3154], ["Ga", 0.498, 0.7529, 0.3168], ["Ga", 0.752, 0.502, 0.3158], ["Sb", 0.125, 0.125, 0.2762], ["Sb", 0.375, 0.375, 0.2762], ["Sb", 0.125, 0.625, 0.2762], ["Sb", 0.375, 0.875, 0.2762], ["Sb", 0.625, 0.125, 0.2762], ["Sb", 0.875, 0.375, 0.2762], ["Sb", 0.625, 0.625, 0.2762], ["Sb", 0.875, 0.875, 0.2762], ["Ga", 0.0, 0.0, 0.2367], ["Ga", 0.25, 0.25, 0.2367], ["Ga", 0.0, 0.5, 0.2367], ["Ga", 0.25, 0.75, 0.2367], ["Ga", 0.5, 0.0, 0.2367], ["Ga", 0.75, 0.25, 0.2367], ["Ga", 0.5, 0.5, 0.2367], ["Ga", 0.75, 0.75, 0.2367], ["Sb", 0.125, 0.375, 0.1973], ["Sb", 0.375, 0.125, 0.1973], ["Sb", 0.125, 0.875, 0.1973], ["Sb", 0.375, 0.625, 0.1973], ["Sb", 0.625, 0.375, 0.1973], ["Sb", 0.875, 0.125, 0.1973], ["Sb", 0.625, 0.875, 0.1973], ["Sb", 0.875, 0.625, 0.1973], ["Ga", 0.0, 0.25, 0.1578], ["Ga", 0.25, 0.0, 0.1578], ["Ga", 0.0, 0.75, 0.1578], ["Ga", 0.25, 0.5, 0.1578], ["Ga", 0.5, 0.25, 0.1578], ["Ga", 0.75, 0.0, 0.1578], ["Ga", 0.5, 0.75, 0.1578], ["Ga", 0.75, 0.5, 0.1578], ["Sb", 0.125, 0.125, 0.1184], ["Sb", 0.375, 0.375, 0.1184], ["Sb", 0.125, 0.625, 0.1184], ["Sb", 0.375, 0.875, 0.1184], ["Sb", 0.625, 0.125, 0.1184], ["Sb", 0.875, 0.375, 0.1184], ["Sb", 0.625, 0.625, 0.1184], ["Sb", 0.875, 0.875, 0.1184], ["Ga", 0.9976, 0.001, 0.0767], ["Ga", 0.2548, 0.2469, 0.0788], ["Ga", 0.9986, 0.5035, 0.0794], ["Ga", 0.247, 0.7522, 0.0783], ["Ga", 0.5018, 1.0, 0.0776], ["Ga", 0.7517, 0.2469, 0.0789], ["Ga", 0.5034, 0.4989, 0.077], ["Ga", 0.7527, 0.7476, 0.0758], ["Sb", 0.1371, 0.3871, 0.0426], ["Sb", 0.3821, 0.128, 0.038], ["Sb", 0.1232, 0.8744, 0.0372], ["Sb", 0.3788, 0.634, 0.0392], ["Sb", 0.6399, 0.3744, 0.037], ["Sb", 0.8667, 0.1249, 0.0369], ["Sb", 0.6333, 0.8864, 0.0349], ["Sb", 0.8848, 0.6231, 0.0363], ["Ga", 0.9905, 0.2796, 0.0093], ["Ga", 0.2686, 0.9852, 0.0005], ["Ga", 0.0347, 0.7242, 0.9943], ["Ga", 0.2273, 0.5344, 0.9997], ["Ga", 0.5296, 0.2319, 0.9968], ["Ga", 0.7244, 0.0305, 0.9872], ["Ga", 0.4759, 0.7924, 0.9994], ["Ga", 0.7995, 0.4711, 0.9936], ["O", 0.5883, 0.1221, 0.49], ["O", 0.2059, 0.0404, 0.9602], ["O", 0.8603, 0.6557, 0.8278], ["Ba", 0.9237, 0.712, 0.4585], ["O", 0.1258, 0.608, 0.4162], ["Ba", 0.0462, 0.2556, 0.4656], ["O", 0.4617, 0.6952, 0.8394], ["Si", 0.348, 0.963, 0.7332], ["O", 0.7846, 0.9885, 0.9462], ["Ba", 0.5332, 0.5092, 0.9663], ["Ba", 0.6961, 0.81, 0.5418], ["O", 0.8321, 0.7019, 0.5135], ["O", 0.8825, 0.0617, 0.8028], ["Ba", 0.6188, 0.5649, 0.636], ["O", 0.0824, 0.0598, 0.4316], ["Ba", 0.5979, 0.1079, 0.6246], ["O", 0.4359, 0.9168, 0.7608], ["N", 0.455, 0.2935, 0.9589], ["O", 0.9328, 0.9238, 0.6121], ["Si", 0.005, 0.9874, 0.459], ["O", 0.7078, 0.9074, 0.6096], ["O", 0.6176, 0.1297, 0.9749], ["O", 0.5749, 0.6005, 0.5225], ["Si", 0.599, 0.351, 0.5683], ["O", 0.2037, 0.4846, 0.729], ["O", 0.5533, 0.1254, 0.7526], ["O", 0.1016, 0.3322, 0.5834], ["O", 0.2469, 0.297, 0.4369], ["O", 0.0156, 0.4122, 0.6517], ["Ba", 0.2753, 0.9377, 0.4509], ["Ba", 0.189, 0.2061, 0.8661], ["O", 0.4827, 0.4857, 0.8063], ["O", 0.7364, 0.7731, 0.4357], ["Si", 0.8218, 0.9818, 0.5999], ["O", 0.9267, 0.2302, 0.7626], ["Ba", 0.9792, 0.392, 0.7098], ["Ba", 0.3028, 0.7407, 0.9384], ["O", 0.3, 0.086, 0.7459], ["Si", 0.1797, 0.1388, 0.735], ["O", 0.2863, 0.0341, 0.8784], ["O", 0.0561, 0.1943, 0.9765], ["O", 0.9202, 0.0635, 0.4798], ["Ba", 0.0323, 0.5402, 0.8139], ["Si", 0.1323, 0.9138, 0.7057], ["O", 0.9524, 0.7537, 0.956], ["Ba", 0.9077, 0.3031, 0.6114], ["O", 0.8124, 0.6008, 0.8913], ["O", 0.0313, 0.0218, 0.8484], ["N", 0.2377, 0.2501, 0.9356], ["O", 0.0665, 0.1283, 0.915], ["N", 0.0242, 0.6607, 0.8752], ["O", 0.158, 0.7033, 0.8214], ["Si", 0.4244, 0.3651, 0.801], ["Si", 0.5133, 0.0144, 0.4833], ["O", 0.3948, 0.4649, 0.5168], ["Si", 0.2809, 0.9128, 0.8635], ["Ba", 0.9678, 0.7715, 0.6577], ["O", 0.4568, 0.4825, 0.4336], ["Si", 0.6174, 0.2285, 0.7662], ["Ba", 0.4024, 0.5105, 0.8694], ["Si", 0.3267, 0.3282, 0.955], ["O", 0.2777, 0.9137, 0.8222], ["O", 0.6038, 0.2374, 0.6721], ["O", 0.0782, 0.912, 0.4835], ["Ba", 0.0042, 0.5448, 0.9347], ["O", 0.9518, 0.4757, 0.4378], ["O", 0.4145, 0.986, 0.6972], ["O", 0.5088, 0.7128, 0.9609], ["N", 0.6421, 0.1504, 0.4125], ["Ba", 0.3426, 0.788, 0.671], ["O", 0.5823, 0.9049, 0.4943], ["Ba", 0.8713, 0.2049, 0.9339], ["Ba", 0.6157, 0.9455, 0.7258], ["O", 0.3912, 0.0271, 0.4987], ["Si", 0.5096, 0.4924, 0.5329], ["Si", 0.8919, 0.6888, 0.8675], ["O", 0.8152, 0.2734, 0.687], ["N", 0.3517, 0.356, 0.7644], ["O", 0.2349, 0.5982, 0.6697], ["Ba", 0.5236, 0.4974, 0.7364], ["Si", 0.8327, 0.1363, 0.7715], ["Si", 0.2197, 0.3645, 0.7505], ["Si", 0.8384, 0.4053, 0.4471], ["O", 0.6725, 0.444, 0.6844], ["O", 0.7284, 0.2025, 0.7886], ["O", 0.7233, 0.3656, 0.58], ["Ba", 0.1992, 0.417, 0.6335], ["O", 0.6248, 0.4884, 0.8929], ["Si", 0.748, 0.4923, 0.9108], ["Ba", 0.5392, 0.6975, 0.459], ["Si", 0.1441, 0.1541, 0.9481], ["N", 0.7447, 0.529, 0.9528], ["O", 0.5416, 0.2884, 0.7954], ["Si", 0.5007, 0.8059, 0.859], ["Ba", 0.3581, 0.2103, 0.5299], ["O", 0.3922, 0.8541, 0.8802], ["Ba", 0.665, 0.2763, 0.8586], ["Ba", 0.7835, 0.5109, 0.521], ["Ba", 0.0369, 0.9937, 0.5479], ["O", 0.3152, 0.737, 0.4389], ["O", 0.1506, 0.8762, 0.6661], ["O", 0.0041, 0.224, 0.8252], ["O", 0.757, 0.8883, 0.6748], ["Ba", 0.0795, 0.9085, 0.7926], ["O", 0.302, 0.4573, 0.9603], ["O", 0.8614, 0.3446, 0.4842], ["O", 0.795, 0.0643, 0.7401], ["O", 0.546, 0.895, 0.8318], ["O", 0.6494, 0.3114, 0.7348], ["O", 0.1207, 0.0545, 0.708], ["O", 0.3711, 0.3246, 0.837], ["Ba", 0.0037, 0.917, 0.9144], ["O", 0.3788, 0.4448, 0.6885], ["O", 0.5647, 0.1181, 0.8742], ["N", 0.146, 0.6348, 0.9762], ["O", 0.1824, 0.1418, 0.5577], ["O", 0.8291, 0.3097, 0.4184], ["O", 0.8471, 0.1385, 0.8661], ["O", 0.7657, 0.71, 0.6331], ["N", 0.2385, 0.878, 0.7315], ["Ba", 0.708, 0.9662, 0.8701], ["O", 0.5994, 0.7765, 0.8851], ["Ba", 0.4412, 0.0635, 0.8136], ["O", 0.3732, 0.8925, 0.9812], ["Ba", 0.4132, 0.2286, 0.7065], ["O", 0.7329, 0.4804, 0.4533], ["Ba", 0.657, 0.6169, 0.8393], ["O", 0.8522, 0.808, 0.8798], ["O", 0.2396, 0.6242, 0.8818], ["Ba", 0.736, 0.9799, 0.4462], ["O", 0.1803, 0.8317, 0.8782], ["Si", 0.6985, 0.8197, 0.644], ["Si", 0.1078, 0.2518, 0.5505], ["O", 0.5917, 0.3789, 0.5253], ["O", 0.0117, 0.8754, 0.7179], ["O", 0.1633, 0.3079, 0.5161], ["O", 0.5248, 0.4655, 0.5761], ["O", 0.5382, 0.2397, 0.5771], ["O", 0.9064, 0.3698, 0.981], ["N", 0.1893, 0.2652, 0.7198], ["Si", 0.6914, 0.3145, 0.692], ["Ba", 0.7854, 0.1758, 0.5224], ["O", 0.9828, 0.2063, 0.5428], ["O", 0.5937, 0.6401, 0.3984], ["O", 0.813, 0.3827, 0.9002], ["O", 0.815, 0.993, 0.5581], ["Ba", 0.2731, 0.4889, 0.464], ["Ba", 0.5792, 0.3213, 0.4543], ["Si", 0.2957, 0.5412, 0.702], ["Ba", 0.4452, 0.0832, 0.9261], ["Si", 0.9404, 0.1091, 0.839], ["Ba", 0.8996, 0.056, 0.6842], ["O", 0.1118, 0.1329, 0.7727], ["O", 0.572, 0.7863, 0.6508], ["O", 0.3702, 0.6313, 0.7226], ["O", 0.9387, 0.9173, 0.4288], ["Ba", 0.3405, 0.7398, 0.7837], ["O", 0.8048, 0.0997, 0.6188], ["Si", 0.1502, 0.7025, 0.8637], ["N", 0.1101, 0.3614, 0.7797], ["Ba", 0.7342, 0.7594, 0.9424], ["Si", 0.0438, 0.2441, 0.7848], ["O", 0.4906, 0.9915, 0.4404]]}, "structure_after_r2scan": {"lattice_angstrom": [[12.272, 0.0, 0.0], [0.0, 12.272, 0.0], [0.0, 0.0, 38.881]], "sites_fractional": [["Ga", 0.0126, 0.9913, 0.3942], ["Ga", 0.2572, 0.2685, 0.3938], ["Ga", 0.0157, 0.511, 0.3951], ["Ga", 0.2268, 0.6935, 0.4009], ["Ga", 0.5277, 0.0526, 0.3998], ["Ga", 0.7297, 0.2337, 0.3901], ["Ga", 0.5176, 0.5166, 0.3901], ["Ga", 0.7157, 0.7304, 0.389], ["Sb", 0.1201, 0.3744, 0.3543], ["Sb", 0.3736, 0.1278, 0.3582], ["Sb", 0.1367, 0.86, 0.359], ["Sb", 0.3665, 0.6181, 0.3543], ["Sb", 0.6259, 0.3748, 0.3518], ["Sb", 0.8808, 0.1204, 0.3568], ["Sb", 0.6128, 0.8876, 0.3562], ["Sb", 0.8746, 0.6244, 0.3563], ["Ga", 0.9974, 0.2458, 0.3152], ["Ga", 0.2487, 0.9968, 0.3172], ["Ga", 0.9998, 0.7499, 0.3167], ["Ga", 0.2479, 0.4974, 0.3143], ["Ga", 0.4978, 0.2502, 0.3152], ["Ga", 0.7489, 0.9975, 0.3164], ["Ga", 0.4964, 0.7512, 0.3169], ["Ga", 0.7524, 0.5014, 0.3151], ["Sb", 0.125, 0.125, 0.2762], ["Sb", 0.375, 0.375, 0.2762], ["Sb", 0.125, 0.625, 0.2762], ["Sb", 0.375, 0.875, 0.2762], ["Sb", 0.625, 0.125, 0.2762], ["Sb", 0.875, 0.375, 0.2762], ["Sb", 0.625, 0.625, 0.2762], ["Sb", 0.875, 0.875, 0.2762], ["Ga", 0.0, 0.0, 0.2367], ["Ga", 0.25, 0.25, 0.2367], ["Ga", 0.0, 0.5, 0.2367], ["Ga", 0.25, 0.75, 0.2367], ["Ga", 0.5, 0.0, 0.2367], ["Ga", 0.75, 0.25, 0.2367], ["Ga", 0.5, 0.5, 0.2367], ["Ga", 0.75, 0.75, 0.2367], ["Sb", 0.125, 0.375, 0.1973], ["Sb", 0.375, 0.125, 0.1973], ["Sb", 0.125, 0.875, 0.1973], ["Sb", 0.375, 0.625, 0.1973], ["Sb", 0.625, 0.375, 0.1973], ["Sb", 0.875, 0.125, 0.1973], ["Sb", 0.625, 0.875, 0.1973], ["Sb", 0.875, 0.625, 0.1973], ["Ga", 0.0, 0.25, 0.1578], ["Ga", 0.25, 0.0, 0.1578], ["Ga", 0.0, 0.75, 0.1578], ["Ga", 0.25, 0.5, 0.1578], ["Ga", 0.5, 0.25, 0.1578], ["Ga", 0.75, 0.0, 0.1578], ["Ga", 0.5, 0.75, 0.1578], ["Ga", 0.75, 0.5, 0.1578], ["Sb", 0.125, 0.125, 0.1184], ["Sb", 0.375, 0.375, 0.1184], ["Sb", 0.125, 0.625, 0.1184], ["Sb", 0.375, 0.875, 0.1184], ["Sb", 0.625, 0.125, 0.1184], ["Sb", 0.875, 0.375, 0.1184], ["Sb", 0.625, 0.625, 0.1184], ["Sb", 0.875, 0.875, 0.1184], ["Ga", 0.9967, 0.0013, 0.0772], ["Ga", 0.2548, 0.2473, 0.0792], ["Ga", 0.9989, 0.5031, 0.08], ["Ga", 0.2448, 0.7536, 0.0789], ["Ga", 0.5019, 0.9996, 0.0783], ["Ga", 0.7513, 0.2462, 0.0796], ["Ga", 0.5028, 0.4992, 0.0776], ["Ga", 0.7524, 0.7474, 0.0765], ["Sb", 0.1362, 0.3859, 0.043], ["Sb", 0.3803, 0.1258, 0.0388], ["Sb", 0.1188, 0.8727, 0.0374], ["Sb", 0.3749, 0.6321, 0.0401], ["Sb", 0.6363, 0.3717, 0.0379], ["Sb", 0.8639, 0.1224, 0.0377], ["Sb", 0.6306, 0.8834, 0.0357], ["Sb", 0.8813, 0.6204, 0.0374], ["Ga", 0.9871, 0.2782, 0.0114], ["Ga", 0.2661, 0.9833, 0.002], ["Ga", 0.0286, 0.7204, 0.9959], ["Ga", 0.2239, 0.5331, 0.0009], ["Ga", 0.5268, 0.228, 0.9981], ["Ga", 0.7201, 0.0262, 0.9892], ["Ga", 0.4716, 0.7896, 0.0008], ["Ga", 0.7936, 0.4669, 0.9955], ["O", 0.5782, 0.1215, 0.4927], ["O", 0.2049, 0.0407, 0.9615], ["O", 0.8478, 0.6525, 0.829], ["Ba", 0.9205, 0.6982, 0.4574], ["O", 0.1158, 0.6014, 0.4161], ["Ba", 0.0521, 0.2581, 0.4667], ["O", 0.4487, 0.69, 0.8448], ["Si", 0.3292, 0.9533, 0.7375], ["O", 0.7804, 0.983, 0.9482], ["Ba", 0.5277, 0.506, 0.9683], ["Ba", 0.6916, 0.807, 0.5424], ["O", 0.8321, 0.7, 0.5155], ["O", 0.8654, 0.0573, 0.8078], ["Ba", 0.6386, 0.5504, 0.6345], ["O", 0.0845, 0.0584, 0.4341], ["Ba", 0.597, 0.0782, 0.6311], ["O", 0.4169, 0.9087, 0.7653], ["N", 0.4487, 0.2894, 0.9609], ["O", 0.9321, 0.904, 0.6157], ["Si", 0.0072, 0.9861, 0.4616], ["O", 0.7105, 0.8833, 0.6105], ["O", 0.6162, 0.1275, 0.9762], ["O", 0.5877, 0.5822, 0.53], ["Si", 0.6178, 0.3408, 0.5745], ["O", 0.1808, 0.4796, 0.7343], ["O", 0.5325, 0.1263, 0.7589], ["O", 0.0967, 0.3259, 0.5876], ["O", 0.257, 0.3016, 0.438], ["O", 0.9989, 0.4003, 0.6559], ["Ba", 0.2761, 0.9217, 0.4536], ["Ba", 0.1798, 0.2042, 0.8685], ["O", 0.4582, 0.4915, 0.8071], ["O", 0.7449, 0.7709, 0.4335], ["Si", 0.8222, 0.9624, 0.6025], ["O", 0.9102, 0.2258, 0.7678], ["Ba", 0.9586, 0.3798, 0.7139], ["Ba", 0.2959, 0.7361, 0.941], ["O", 0.2815, 0.0772, 0.7496], ["Si", 0.1613, 0.1302, 0.7389], ["O", 0.2726, 0.0299, 0.8811], ["O", 0.0532, 0.1896, 0.9794], ["O", 0.9182, 0.0625, 0.4808], ["Ba", 0.0198, 0.545, 0.8117], ["Si", 0.1201, 0.9058, 0.7075], ["O", 0.9466, 0.7489, 0.9573], ["Ba", 0.9008, 0.2827, 0.615], ["O", 0.802, 0.5958, 0.8925], ["O", 0.0173, 0.014, 0.8521], ["N", 0.2295, 0.2513, 0.9371], ["O", 0.0596, 0.1274, 0.9174], ["N", 0.0129, 0.6532, 0.8761], ["O", 0.1509, 0.6981, 0.8242], ["Si", 0.4087, 0.3674, 0.8032], ["Si", 0.5125, 0.0084, 0.4848], ["O", 0.4267, 0.4318, 0.5121], ["Si", 0.2688, 0.9076, 0.8669], ["Ba", 0.9878, 0.7452, 0.6567], ["O", 0.4783, 0.4824, 0.4342], ["Si", 0.6016, 0.2288, 0.7707], ["Ba", 0.3909, 0.505, 0.8737], ["Si", 0.3216, 0.3273, 0.9561], ["O", 0.2661, 0.907, 0.8257], ["O", 0.5874, 0.2141, 0.6784], ["O", 0.0818, 0.9176, 0.4877], ["Ba", 0.9975, 0.5401, 0.9366], ["O", 0.9565, 0.4474, 0.4352], ["O", 0.398, 0.9758, 0.7019], ["O", 0.5036, 0.7097, 0.9624], ["N", 0.6357, 0.1443, 0.4139], ["Ba", 0.337, 0.7789, 0.6746], ["O", 0.5913, 0.9045, 0.4942], ["Ba", 0.8635, 0.2025, 0.9374], ["Ba", 0.5985, 0.9466, 0.7334], ["O", 0.3922, 0.012, 0.5025], ["Si", 0.5277, 0.4674, 0.5351], ["Si", 0.8811, 0.6837, 0.8689], ["O", 0.7987, 0.2619, 0.69], ["N", 0.3361, 0.3496, 0.7669], ["O", 0.2017, 0.596, 0.6751], ["Ba", 0.5023, 0.4877, 0.7355], ["Si", 0.8165, 0.1315, 0.7765], ["Si", 0.2025, 0.3571, 0.7543], ["Si", 0.8362, 0.4112, 0.4514], ["O", 0.6483, 0.4263, 0.6855], ["O", 0.712, 0.1988, 0.793], ["O", 0.7266, 0.3907, 0.5919], ["Ba", 0.1854, 0.4053, 0.6396], ["O", 0.6158, 0.4842, 0.8952], ["Si", 0.7399, 0.488, 0.9128], ["Ba", 0.5905, 0.6602, 0.4619], ["Si", 0.1389, 0.1527, 0.9501], ["N", 0.7392, 0.5256, 0.9546], ["O", 0.5308, 0.2978, 0.7988], ["Si", 0.4901, 0.8024, 0.8627], ["Ba", 0.3544, 0.2027, 0.5291], ["O", 0.3824, 0.8536, 0.8837], ["Ba", 0.6525, 0.2725, 0.8628], ["Ba", 0.806, 0.5078, 0.5287], ["Ba", 0.0381, 0.9854, 0.5513], ["O", 0.2941, 0.7215, 0.4413], ["O", 0.1526, 0.8742, 0.6682], ["O", 0.9911, 0.2166, 0.8299], ["O", 0.7023, 0.9072, 0.6767], ["Ba", 0.0717, 0.9028, 0.7979], ["O", 0.2996, 0.457, 0.9611], ["O", 0.8629, 0.3444, 0.487], ["O", 0.7806, 0.058, 0.7452], ["O", 0.5348, 0.8876, 0.8341], ["O", 0.6371, 0.3053, 0.7382], ["O", 0.1023, 0.0451, 0.712], ["O", 0.3579, 0.3253, 0.8395], ["Ba", 0.9913, 0.9157, 0.9179], ["O", 0.3464, 0.4387, 0.6915], ["O", 0.5496, 0.1118, 0.8761], ["N", 0.1398, 0.6317, 0.9776], ["O", 0.1842, 0.1362, 0.5629], ["O", 0.772, 0.3273, 0.4263], ["O", 0.8355, 0.1326, 0.8713], ["O", 0.7729, 0.711, 0.6488], ["N", 0.2192, 0.8697, 0.7358], ["Ba", 0.697, 0.9616, 0.874], ["O", 0.5897, 0.7745, 0.8884], ["Ba", 0.4276, 0.0587, 0.8187], ["O", 0.3708, 0.8914, 0.9823], ["Ba", 0.3954, 0.2163, 0.7099], ["O", 0.7658, 0.5183, 0.462], ["Ba", 0.6441, 0.6125, 0.8417], ["O", 0.843, 0.8029, 0.8815], ["O", 0.2268, 0.6173, 0.8854], ["Ba", 0.7371, 0.9739, 0.4446], ["O", 0.1699, 0.8246, 0.8815], ["Si", 0.6861, 0.8114, 0.6478], ["Si", 0.1048, 0.2423, 0.5553], ["O", 0.6251, 0.365, 0.5314], ["O", 0.9974, 0.8601, 0.7143], ["O", 0.1574, 0.297, 0.5203], ["O", 0.5173, 0.4354, 0.5778], ["O", 0.5839, 0.2189, 0.5823], ["O", 0.9029, 0.3685, 0.9829], ["N", 0.1717, 0.257, 0.7239], ["Si", 0.6737, 0.2992, 0.695], ["Ba", 0.7838, 0.1639, 0.5232], ["O", 0.9798, 0.1936, 0.5493], ["O", 0.6059, 0.6338, 0.3974], ["O", 0.8036, 0.3775, 0.9022], ["O", 0.8185, 0.9797, 0.5611], ["Ba", 0.294, 0.5009, 0.4607], ["Ba", 0.573, 0.3068, 0.4568], ["Si", 0.2681, 0.5372, 0.7061], ["Ba", 0.4306, 0.0761, 0.9298], ["Si", 0.9269, 0.1027, 0.8436], ["Ba", 0.8796, 0.0363, 0.6876], ["O", 0.0943, 0.1249, 0.7768], ["O", 0.5633, 0.7611, 0.6465], ["O", 0.3486, 0.6251, 0.7254], ["O", 0.9452, 0.9109, 0.4318], ["Ba", 0.333, 0.7279, 0.7885], ["O", 0.8028, 0.0777, 0.623], ["Si", 0.1396, 0.6956, 0.8666], ["N", 0.096, 0.353, 0.7843], ["Ba", 0.7278, 0.7537, 0.9447], ["Si", 0.0281, 0.2371, 0.7894], ["O", 0.4841, 0.9911, 0.4423]]}, "definitions": "The barrier for holes is the channel's valence edge less the insulator's, and that for electrons is the insulator's conduction edge less the channel's. By our own rule, the glass's valence edge passes over one filled level for every 20 anions, which in oxides usually puts it 0.2 to 0.7 eV under the highest, and with nitrogen can put it further. Its conduction edge passes over up to as many empty levels that are spread over fewer than ten atoms.", "run_times": ["r²SCAN and HSE06 on the channel's crystal in our DFT code (8 atoms): 64 s on 16 vCPUs (AMD EPYC).", "melt, quench and vibrations of the glass with PET-MAD, 6 runs (105 atoms): 956 to 3,351 s each on 4 vCPUs (AMD EPYC, Intel Xeon).", "r²SCAN relaxation of the glass in our DFT code, 6 runs (105 atoms): 312 to 780 s each on 16 vCPUs (Intel Xeon).", "levels of the glass in our DFT code, once with HSE06 and twice with dielectric-dependent PBE0, 6 runs (105 atoms): 253 to 724 s each on 16 vCPUs (AMD EPYC, Intel Xeon).", "melt and quench of the insulator on the channel with PET-MAD, 10 runs (251 atoms): 572 to 1,779 s each on 16 vCPUs (AMD EPYC, Intel Xeon).", "r²SCAN relaxation of the stack in our DFT code, 10 runs (251 atoms): 363 to 861 s each on 16 vCPUs (AMD EPYC, Intel Xeon)."]}